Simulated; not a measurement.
{"formula": "RuAl", "space_group": "Pm-3m", "property": "dilute substitutional solute", "of": {"solute": "Ti"}, "method": {"name": "r²SCAN supercell, relaxed in a fixed cell and corrected for its strain", "program": "dft", "known_error": "In pure non-magnetic metals, plain r²SCAN missed 22 measured heats of solution by 0.13 eV on average and up to 0.5, 32 changes of volume by 0.6 Å³ and up to 3.8, with transition metals' the worst, and 18 bindings with a vacancy by 0.07 eV and up to 0.2, and all three heats at saturation were 0.3 to 0.7 eV too high; no compound was checked."}, "notes": ["One atom of Ti took the place of one of Al or Ru in a supercell of 64 atoms that repeats every 10.3 Å, and the atoms were relaxed in the fixed cell. Each of two unlike sites was calculated.", "No site between the atoms was calculated. Each relaxation kept its starting symmetry, so a lower form with less would have been missed. Zero-point motion and the entropy of vibrations are left out.", "In a compound the vacancy that binds most strongly may be a rare one, and the commonest may bind much less, or be repelled."], "structure": {"cell": {"a": 2.982}, "sites": [["Ru", "1a", 0, 0, 0], ["Al", "1b", 0.5, 0.5, 0.5]], "relaxed_in": "r²SCAN", "starting_structure": "a measured one from the Crystallography Open Database"}, "values": {"replaces": "Al", "heat_of_solution_from_its_element_eV": -2.08, "chemical_potential_of_the_replaced_atom_for_that_heat_from_its_element_eV": -1.42, "heat_of_solution_at_saturation_eV": -0.04, "change_of_volume_Å3_per_solute_atom": 2.4, "strongest_binding_with_a_neighbouring_vacancy_eV": -0.16, "that_vacancy_is_of": "Ru"}, "ground_state": {"method": "r²SCAN", "program": "dft", "energy_above_hull_meV_per_atom": 0, "magnetic_order": "none"}, "notes_on_the_results": {"notes": ["Its heat of solution on Al is −2.08 eV, counted from ω-Ti (space group P6/mmm, lower in r²SCAN than its usual form), so dissolving it gives off heat. That is for the growth of the host that favours the solute most, with a chemical potential, counted from the element at 0 K, of −1.42 eV for Al, in equilibrium with elemental Ru. It would be −0.29 eV on Ru, in the growth that favours each. At saturation the heat on Al is −0.04 eV, with chemical potentials, counted from the elements at 0 K, of −1.60 eV for Ti and −0.98 eV for Al, in equilibrium with solid TiRu₆Al₅ from Alexandria. With little or no cost even then, it may dissolve far beyond the dilute limit, or form a compound that isn't listed.", "Relaxing moves the nearest atoms: 8 Ru by 0.02 Å outwards on average; 6 Al by 0.01 Å inwards on average. By the cell's stress and the host's bulk modulus, each atom of Ti would swell the crystal by 2.4 Å³, or 18% of a mean atom's volume. The Ti has next to no moment.", "Its binding energy with a vacancy of Ru at 2.58 Å is −0.16 eV, so they repel. There the Ti moves 0.02 Å towards the empty site. With other neighbours it is −0.17 eV for Al at 2.98 Å. Each is counted from the solute and the vacancy in cells of their own, with every cell corrected for its strain."]}, "run_times": {"this_property": ["Choice of a supercell: 3 s on 16 vCPUs (AMD EPYC).", "r²SCAN single point, 3 runs (2 atoms, 6,912 k-points): 5 to 6 s each on 4 vCPUs (AMD EPYC), summing to 16 s.", "r²SCAN single point, 12 runs: from 21 s (63 atoms, 3×3×3 k-mesh, spin-polarised) to 4.8 min (63 atoms, 6×6×6 k-mesh, spin-polarised) on 16 vCPUs (AMD EPYC), summing to 13 min.", "r²SCAN relaxation in a fixed cell, 14 runs (3×3×3 k-mesh): from 14 s (63 atoms, 4 steps) to 86 s (63 atoms, spin-polarised, 5 steps) on 16 vCPUs (AMD EPYC), summing to 5.8 min.", "Together these used 5.2 vCPU-hours.", "Its runs, timed or not, include those on the perfect crystal, but not any shared ones behind its elements' energies and its competing phases."]}}